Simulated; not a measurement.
{"material": "amorphous SiO₂/largely crystalline HfO₂ with an oxide layer of 75% Ca and 25% Sn", "family": "dipole layers between amorphous silica and largely crystalline hafnia", "design": {"dopant": "Sn", "codopant": "Ca", "share": 75}, "added_cations_1e14_per_cm2": {"Ca": 5.44, "Sn": 1.81}, "method": "Learned potentials made this structure. NEP89 quenched the two films, and PET-MAD relaxed them, and then, with every mass set to 25 u, melted the middle of the stack at 5000 K, held it at 3200 K for 4.5 ps, cooled it to 1400 K in 9 ps and then to 100 K, and relaxed it. r²SCAN at 500 eV (PAW, Γ point, dipole correction) then relaxed it for up to 12 steps, towards 0.12 eV/Å. Atoms tagged 0 stayed where the potentials put them, and those tagged 2 moved as one body. The undoped stacks' and crystalline oxides' values were calculated beforehand in the DFT code, with the same PAW files. A threshold shift is the vacuum step of a blank, which is the same stack with a layer of HfO₂, less this stack's.", "check_against_measurements": "This method missed its check: for six elements, differences between mean shifts were 0.32 V off, where 0.25 was allowed and predicting no change gives 0.44. That supports a large change's direction, and not its size. The other quantities are unchecked. No measured shift was compared for Ca. No measured shift was compared for Sn.", "limits": "There is no silicon channel, gate metal or fixed charge, and the layer was put at the interface by hand. The potentials have no explicit long-range electrostatics. PET-MAD's energies favour large dipoles more than r²SCAN's do, so it probably exaggerates differences between layers. The slab's free faces can set its gap. The melt's height is fixed by an assumed volume for each oxide, which the added thickness mostly repeats.", "note": "This is one small glass. Its step scatters from glass to glass by 0.6 to 1.2 V, depending on the layer, so only the mean of many is a prediction. A state's shares are as the DFT code divides it among the atoms, and another division would give other shares.", "zero_of_the_shifts": "The blank only adds HfO₂ to HfO₂, which should shift nothing, yet its vacuum step lies 0.26 ± 0.05 V from that of the stack with no layer, for an unknown cause. So the zero of these shifts is unsure by about that much, and those from the blank were mostly more negative than the measured ones.", "threshold_shift_of_all_cells_V": {"mean": -0.666, "standard_error": 0.08, "cells": 123, "mean_from_the_stack_with_no_layer": -0.394}, "r2SCAN": {"vacuum_step_hafnia_less_silica_eV": 1.293, "slab_gap_eV": 2.662, "highest_filled_state_shares": {"Si": 0.0, "O": 0.96, "Hf": 0.04, "Sn": 0.0, "Ca": 0.0}, "lowest_empty_state_shares": {"Si": 0.18, "O": 0.61, "Hf": 0.02, "Sn": 0.16, "Ca": 0.03}, "threshold_shift_V": -2.534, "largest_force_left_eV_per_angstrom": 0.104, "dopants": {"Ca": {"effective_coordination_number": 4.86, "oxygen_bond_angstrom": 2.355, "share_of_its_oxygens_on_Si": 0.59, "share_of_its_oxygens_on_Hf": 0.48}, "Sn": {"effective_coordination_number": 5.3, "oxygen_bond_angstrom": 2.066, "share_of_its_oxygens_on_Si": 0.36, "share_of_its_oxygens_on_Hf": 0.64}}, "Si_O_Si_bridges": 40, "oxygens_on_one_Si": 16, "O_O_bonds": 0}, "structure_from_the_learned_potentials": {"cell_angstrom": [10.5, 10.5, 29.0], "elements": "Si Si O O O O Si Si O Si Si Si O O Si O O O O O Si Si Si O Si Si O O Si Si O Si O O O O O Si Si O O O O O O O O O O O Si O Si O O O Si O O O Si O O O O O O O O Si Si O O O O O Hf Hf Hf O O O Hf O O O O O Hf O Hf O Hf O O O O Hf O O Hf O Hf Hf Hf O O Hf Hf O Hf O O O O O Hf O O O O O Hf Hf Hf O Hf O Hf O O O O O O Hf O O O O O Hf O Hf O Sn O Sn Ca Ca O O O O Ca O O Ca O O Ca Ca", "tags": "111011101000100000101010100111110001000011100110010010100101111001100101112111111212122221212121122212221112112222121112212121122211112222221121111111111111111111", "positions_angstrom": [[2.463, 10.482, 12.775], [8.076, 1.101, 9.279], [1.797, 5.667, 9.621], [2.651, 1.291, 7.311], [3.561, 0.04, 13.911], [8.506, 3.689, 14.224], [9.576, 9.247, 15.889], [8.625, 1.405, 6.201], [9.455, 8.208, 17.197], [2.862, 2.906, 7.241], [1.826, 6.92, 8.594], [10.411, 3.842, 6.152], [9.844, 8.203, 14.634], [6.499, 3.457, 7.475], [7.624, 4.631, 7.519], [4.256, 3.054, 6.32], [7.015, 5.874, 6.695], [8.949, 10.359, 5.779], [0.106, 7.113, 12.521], [7.37, 8.236, 5.653], [8.145, 0.101, 12.03], [3.783, 0.12, 7.348], [2.43, 4.237, 10.018], [3.461, 9.398, 6.317], [10.381, 8.574, 13.128], [7.291, 8.768, 8.859], [8.755, 1.414, 7.844], [4.62, 8.842, 16.701], [8.622, 2.91, 12.861], [7.337, 3.952, 10.274], [7.751, 1.495, 12.823], [4.825, 3.877, 11.714], [2.096, 7.242, 5.448], [6.136, 8.044, 7.969], [7.091, 1.838, 5.715], [4.687, 2.296, 11.648], [9.135, 4.276, 7.064], [0.604, 6.722, 5.935], [6.324, 7.329, 6.506], [3.176, 3.6, 8.7], [1.935, 1.502, 12.608], [1.278, 9.416, 13.125], [9.218, 9.554, 12.559], [7.843, 4.937, 9.082], [9.776, 2.42, 5.569], [7.425, 7.977, 10.25], [1.909, 8.21, 9.617], [1.421, 3.504, 6.734], [3.222, 7.095, 7.771], [8.247, 3.916, 11.593], [3.409, 7.758, 6.293], [8.639, 8.682, 7.9], [5.141, 7.383, 17.235], [4.869, 7.239, 5.784], [4.656, 8.288, 10.409], [10.0, 7.893, 5.67], [8.78, 8.806, 6.252], [3.008, 10.07, 11.251], [7.026, 10.352, 9.107], [6.955, 6.746, 13.216], [1.101, 2.846, 12.346], [3.458, 4.656, 11.221], [1.349, 3.301, 10.758], [5.224, 0.85, 7.124], [3.758, 9.966, 8.809], [1.408, 4.063, 13.369], [7.169, 2.367, 9.769], [0.204, 5.249, 5.315], [0.657, 6.54, 7.553], [3.275, 8.997, 10.051], [5.748, 2.313, 6.603], [8.854, 0.596, 10.594], [3.17, 5.649, 14.649], [6.775, 6.076, 20.102], [7.886, 2.552, 23.68], [3.956, 2.744, 19.428], [5.11, 6.003, 14.203], [2.608, 4.284, 19.424], [2.856, 7.887, 19.639], [0.774, 2.706, 16.24], [1.648, 0.825, 18.146], [2.636, 6.057, 23.674], [7.815, 7.701, 19.487], [10.327, 2.555, 23.623], [9.665, 0.958, 18.508], [7.888, 6.051, 23.675], [2.629, 9.556, 23.677], [10.281, 7.808, 21.666], [9.032, 7.804, 23.253], [8.882, 6.118, 18.733], [6.445, 9.552, 22.152], [3.075, 4.281, 17.444], [9.033, 0.801, 23.255], [7.005, 0.727, 18.014], [7.558, 4.299, 21.863], [6.519, 7.979, 17.987], [1.454, 2.605, 19.96], [3.779, 0.804, 23.253], [5.031, 0.802, 21.668], [7.561, 0.8, 21.867], [0.243, 2.653, 18.129], [5.032, 7.802, 21.666], [3.779, 7.805, 23.25], [3.782, 4.304, 23.254], [8.055, 0.666, 19.677], [6.674, 9.592, 20.015], [0.429, 5.589, 15.832], [1.196, 6.057, 22.147], [5.512, 9.942, 18.165], [2.193, 6.085, 20.191], [6.446, 6.051, 22.152], [7.56, 7.804, 21.865], [5.031, 4.303, 21.67], [10.283, 0.804, 21.667], [9.16, 9.266, 19.63], [10.328, 6.056, 23.62], [0.062, 6.333, 17.633], [4.016, 9.646, 19.525], [7.253, 2.508, 20.116], [2.309, 7.808, 21.858], [2.311, 0.807, 21.861], [1.55, 9.581, 20.053], [6.445, 2.55, 22.153], [4.711, 2.919, 17.237], [1.193, 9.557, 22.147], [0.772, 4.641, 18.517], [3.006, 0.959, 19.572], [10.324, 9.557, 23.622], [1.196, 2.556, 22.15], [2.634, 2.556, 23.678], [5.876, 4.494, 10.642], [1.35, 7.781, 18.251], [5.57, 6.351, 16.092], [4.207, 0.953, 17.702], [5.07, 9.552, 23.62], [9.033, 4.301, 23.25], [5.076, 2.552, 23.626], [5.078, 6.056, 23.626], [7.881, 9.553, 23.685], [2.31, 4.306, 21.863], [8.892, 3.406, 17.982], [7.553, 4.314, 19.218], [10.282, 4.302, 21.664], [0.276, 9.674, 18.418], [4.414, 7.264, 12.826], [2.01, 4.193, 15.519], [3.412, 2.711, 15.462], [6.113, 7.884, 11.809], [9.176, 5.892, 14.008], [2.216, 6.249, 12.684], [5.225, 4.234, 13.23], [10.083, 2.363, 12.47], [8.459, 10.311, 15.609], [4.135, 6.918, 18.42], [4.97, 1.892, 14.023], [0.51, 9.924, 16.329], [6.075, 4.147, 18.049], [2.44, 0.617, 15.985], [5.992, 2.371, 15.863], [6.641, 9.916, 11.961], [5.208, 0.564, 10.542], [8.089, 1.953, 16.182]]}, "structure_after_r2SCAN": {"cell_angstrom": [10.5, 10.5, 29.0], "elements": "Si Si O O O O Si Si O Si Si Si O O Si O O O O O Si Si Si O Si Si O O Si Si O Si O O O O O Si Si O O O O O O O O O O O Si O Si O O O Si O O O Si O O O O O O O O Si Si O O O O O Hf Hf Hf O O O Hf O O O O O Hf O Hf O Hf O O O O Hf O O Hf O Hf Hf Hf O O Hf Hf O Hf O O O O O Hf O O O O O Hf Hf Hf O Hf O Hf O O O O O O Hf O O O O O Hf O Hf O Sn O Sn Ca Ca O O O O Ca O O Ca O O Ca Ca", "tags": "111011101000100000101010100111110001000011100110010010100101111001100101112111111212122221212121122212221112112222121112212121122211112222221121111111111111111111", "positions_angstrom": [[2.578, 10.542, 12.776], [8.068, 1.112, 9.28], [1.795, 5.652, 9.589], [2.651, 1.291, 7.311], [3.742, 0.106, 13.839], [8.622, 3.82, 14.172], [9.746, 9.447, 15.834], [8.625, 1.405, 6.201], [9.644, 8.444, 17.16], [2.862, 2.906, 7.241], [1.826, 6.92, 8.594], [10.411, 3.842, 6.152], [9.966, 8.338, 14.62], [6.499, 3.457, 7.475], [7.624, 4.631, 7.519], [4.256, 3.054, 6.32], [7.015, 5.874, 6.695], [8.949, 10.359, 5.779], [0.202, 7.178, 12.524], [7.37, 8.236, 5.653], [8.25, 0.167, 12.036], [3.783, 0.12, 7.348], [2.469, 4.258, 10.03], [3.461, 9.398, 6.317], [10.5, 8.65, 13.112], [7.291, 8.768, 8.859], [8.755, 1.414, 7.844], [4.88, 9.046, 16.585], [8.728, 2.985, 12.845], [7.36, 3.95, 10.271], [7.853, 1.568, 12.81], [4.867, 3.937, 11.71], [2.096, 7.242, 5.448], [6.136, 8.044, 7.969], [7.091, 1.838, 5.715], [4.73, 2.356, 11.63], [9.135, 4.276, 7.064], [0.604, 6.722, 5.935], [6.324, 7.329, 6.506], [3.176, 3.6, 8.7], [2.021, 1.551, 12.654], [1.419, 9.451, 13.117], [9.361, 9.633, 12.5], [7.843, 4.937, 9.082], [9.776, 2.42, 5.569], [7.464, 7.973, 10.233], [1.95, 8.201, 9.629], [1.421, 3.504, 6.734], [3.222, 7.095, 7.771], [8.335, 3.91, 11.53], [3.409, 7.758, 6.293], [8.639, 8.682, 7.9], [5.388, 7.599, 17.156], [4.869, 7.239, 5.784], [4.714, 8.354, 10.423], [10.0, 7.893, 5.67], [8.78, 8.806, 6.252], [3.04, 10.134, 11.219], [7.026, 10.352, 9.107], [7.09, 6.809, 13.189], [1.212, 2.905, 12.379], [3.512, 4.726, 11.195], [1.427, 3.291, 10.768], [5.224, 0.85, 7.124], [3.758, 9.966, 8.809], [1.563, 4.152, 13.336], [7.149, 2.371, 9.752], [0.204, 5.249, 5.315], [0.657, 6.54, 7.553], [3.309, 9.014, 10.066], [5.748, 2.313, 6.603], [8.901, 0.649, 10.563], [3.347, 5.787, 14.62], [6.993, 6.347, 19.982], [8.099, 2.818, 23.564], [4.198, 2.963, 19.331], [5.281, 6.084, 14.195], [2.874, 4.536, 19.355], [3.088, 8.139, 19.555], [0.975, 2.895, 16.176], [1.859, 1.061, 18.065], [2.849, 6.323, 23.558], [8.061, 7.957, 19.415], [10.54, 2.821, 23.507], [9.858, 1.224, 18.38], [8.101, 6.317, 23.559], [2.842, 9.822, 23.562], [10.494, 8.074, 21.55], [9.245, 8.07, 23.137], [9.158, 6.37, 18.705], [6.658, 9.818, 22.037], [3.33, 4.49, 17.345], [9.246, 1.067, 23.139], [7.202, 0.985, 17.928], [7.772, 4.565, 21.748], [6.766, 8.197, 17.892], [1.699, 2.86, 19.857], [3.992, 1.069, 23.137], [5.244, 1.068, 21.552], [7.774, 1.066, 21.751], [0.469, 2.909, 18.074], [5.245, 8.067, 21.55], [3.992, 8.071, 23.134], [3.995, 4.57, 23.139], [8.269, 0.916, 19.587], [6.899, 9.837, 19.9], [0.633, 5.783, 15.765], [1.409, 6.323, 22.031], [5.739, 10.16, 18.07], [2.431, 6.339, 20.083], [6.659, 6.317, 22.036], [7.773, 8.069, 21.749], [5.244, 4.568, 21.554], [10.496, 1.069, 21.551], [9.396, 9.548, 19.554], [10.541, 6.322, 23.504], [0.306, 6.57, 17.576], [4.248, 9.884, 19.426], [7.518, 2.771, 20.008], [2.522, 8.073, 21.743], [2.524, 1.072, 21.746], [1.783, 9.84, 19.945], [6.658, 2.815, 22.037], [4.954, 3.122, 17.166], [1.406, 9.823, 22.032], [1.057, 4.894, 18.417], [3.236, 1.19, 19.492], [10.537, 9.823, 23.507], [1.409, 2.822, 22.034], [2.847, 2.822, 23.563], [5.922, 4.535, 10.635], [1.577, 8.034, 18.156], [5.803, 6.531, 16.029], [4.423, 1.159, 17.594], [5.283, 9.818, 23.505], [9.246, 4.567, 23.135], [5.289, 2.818, 23.511], [5.291, 6.322, 23.51], [8.094, 9.818, 23.57], [2.523, 4.571, 21.748], [9.149, 3.714, 17.888], [7.789, 4.581, 19.141], [10.495, 4.568, 21.549], [0.491, 9.931, 18.339], [4.546, 7.353, 12.833], [2.214, 4.352, 15.507], [3.618, 2.868, 15.391], [6.212, 7.948, 11.822], [9.325, 6.007, 14.095], [2.328, 6.358, 12.731], [5.314, 4.308, 13.201], [10.191, 2.427, 12.501], [8.634, 10.502, 15.497], [4.365, 7.158, 18.331], [5.169, 1.973, 14.013], [0.687, 10.131, 16.223], [6.316, 4.368, 17.971], [2.627, 0.82, 15.933], [6.225, 2.606, 15.769], [6.755, 9.964, 11.965], [5.234, 0.574, 10.601], [8.317, 2.146, 16.182]]}, "run_times": ["melt and quench of 2 cells with the learned potential PET-MAD, 64 runs (162 atoms): 1,901 to 6,134 s each on 4 vCPUs (AMD EPYC, Intel Xeon).", "r²SCAN relaxation, 128 runs (162 atoms): 123 to 1,045 s each on 16 vCPUs (AMD EPYC, Intel Xeon).", "HSE06 single point, 4 runs (162 atoms): 644 to 1,051 s each on 16 vCPUs (Intel Xeon)."]}